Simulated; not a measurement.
{"formula": "BiIrCl6", "space_group": "C2", "property": "Mössbauer parameters", "of": {"nucleus": "193Ir"}, "method": {"name": "r²SCAN+rVV10", "program": "dft", "known_error": "These runs use's own PAW data, which differ from the ground state's."}, "notes": ["Spin–orbit coupling is left out, which can move the gradients at and beside Bi and Ir. In our tests it moved some heavy elements' by next to nothing, and Bi's in Bi₂Se₃ by over half.", "The remaining notes are on the crystal's structure and ground state.", "Without spin–orbit coupling, the gap in r²SCAN+rVV10 of a compound of Pb, Bi or Po can be far wider than the real one, as it is in PbTe and Bi₂Te₃.", "With spin–orbit coupling a gap in r²SCAN+rVV10 is usually too narrow, so it needn't be nearer the real one than the gap without."], "structure": {"cell": {"a": 6.519, "b": 11.321, "c": 6.152, "beta": 110.72}, "sites": [["Bi", "2a", 0, 0, 0], ["Ir", "2a", 0, 0.3318, 0], ["Cl", "4c", 0.2179, 0.3291, 0.7655], ["Cl", "4c", 0.2236, 0.4785, 0.2448], ["Cl", "4c", 0.2278, 0.1879, 0.2484]], "relaxed_in": "r²SCAN+rVV10", "starting_structure": "a calculated one from the Open Quantum Materials Database"}, "values": {"sites": {"Ir": {"isomer_shift_mm_per_s": -2.0, "quadrupole_splitting_mm_per_s": -0.36, "Vzz_1e21_V_per_m2": -2.09, "asymmetry": 0.8, "Vzz_axis": "at 14° to its shortest bond (to Cl)"}}}, "ground_state": {"method": "r²SCAN+rVV10", "program": "dft", "energy_above_hull_meV_per_atom": 40, "magnetic_order": "none"}, "notes_on_the_results": {"notes": ["The parameters are for atoms at rest. Velocities are for the γ ray of 73 keV. The splitting has the sign of eQVzz, for the ground level's tabulated quadrupole moment Q of +751 mb (Stone, IAEA, INDC(NDS)-0833, 2021).", "By Löwdin's projections in the DFT code, Ir's d orbitals hold 7.66 electrons, and dxy + dx²−y² − (dxz + dyz)/2 − dz² is −0.01, with z along the axis of Vzz. These counts move charge from anions to cations, so they compare only between sites with like neighbours, and to about 0.03 electron. A positive imbalance makes Vzz more positive, but uneven p orbitals, which aren't counted, often outweigh it.", "The isomer shift is against Ir metal, from the density at the nucleus by a straight line that is fitted to the measured shifts of 7 sites. So few sites make the known error itself unsure, and five of them are complex ions, which we calculated in salts of our own choice."]}, "run_times": {"this_property": ["r²SCAN+rVV10 single point with electric field gradients (8 atoms, 192 k-points): 18 s on 4 vCPUs (Intel Xeon).", "r²SCAN+rVV10 single point (8 atoms, 192 k-points): 40 s on 4 vCPUs (Intel Xeon).", "Together these used 3.9 vCPU-minutes."]}}